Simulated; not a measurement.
{"formula": "GeS", "space_group": "Amm2", "property": "Bader charges", "method": {"name": "r²SCAN+rVV10, with Bader's analysis of the density", "program": "our DFT code", "known_error": "In our tests on over 100 crystals, our DFT code's and VASP's mean charges of an element differed by 0.01 e in the median, and by about 0.3 e at most, in perchlorates, where our DFT code's match a calculation with all the electrons."}, "notes": ["A Bader charge is not an oxidation state: in a salt it's usually smaller, and in an alloy it also counts how the atoms share the space.", "Our own script averages the atoms' charges, and gives any maximum of the density on a bond between two like atoms of a non-metal or metalloid to those atoms.", "Electrons between the atoms, as in an electride, count as an atom's unless the density has a maximum there."], "structure": {"cell": {"a": 3.581, "b": 8.841, "c": 8.095}, "sites": [["Ge", "2a", 0, 0, 0], ["Ge", "4e", 0.5, 0.2109, 0.2693], ["S", "2b", 0.5, 0, 0.7946], ["S", "4d", 0, 0.2028, 0.4614]], "relaxed_in": "r²SCAN+rVV10", "starting_structure": "a calculated one from the Alexandria database"}, "values": {"mean_charges_e": {"Ge": 0.83, "S": -0.83}, "mean_basin_volumes_Å3": {"Ge": 18.2, "S": 24.6}}, "ground_state": {"method": "r²SCAN+rVV10", "program": "our DFT code", "energy_above_hull_meV_per_atom": 115, "magnetic_order": "none"}, "notes_on_the_results": {"notes": ["The remaining notes are on the crystal's structure and ground state.", "Another structure of this formula, a measured one (COD 2107064) in space group Pnma, whose strongest bonds, judged by their lengths, form layers, lies 95 meV per atom below the crystal."]}, "run_times": {"this_property": ["Our DFT code, r²SCAN+rVV10 single point with Bader charges (6 atoms, 640 k-points): 15 s on 4 vCPUs (AMD EPYC)."]}}